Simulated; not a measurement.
{"formula": "AcTiAsO2", "space_group": "Cmcm", "property": "optical response and colour of a metal", "method": {"name": "r²SCAN", "program": "dft", "known_error": "In our tests on 21 metals, its reflectance near 633 nm missed the measured one by 4 percentage points in the median, but by 19 to 28 in copper, TiN and AuAl₂, and in an earlier test by 38 in VN."}, "notes": ["The spectrum is that of independent particles, without local fields or spin–orbit coupling. The free electrons' damping isn't calculated, but taken as 0.1 eV. The transitions between bands are smeared by 0.1 eV, and their lifetimes, which would smooth peaks and dips, are left out.", "A reflectance is a flat surface's at normal incidence, and the colour is that of its mirror reflection in daylight. They and ε are means over polarisations. The film is free-standing and has that mean ε, and the sunlight is AM1.5G. The sphere is far smaller than the wavelength, and a value for a range is a mean over photon energy.", "Correlation, which makes the electrons of a narrow d band heavier, is left out, so the real plasma energies are probably lower."], "caution": "Some of these results are doubtful; see the notes after them.", "values": {"unscreened_plasma_energy_of_free_electrons_eV": null, "polarisation_of_plasmon_and_onset": "none, as they are those of the mean ε", "lowest_plasmon_eV": null, "interband_onset_eV": null, "reflectance_percent": {"450 nm": 38, "550 nm": 32, "633 nm": 32, "650 nm": 32}, "permittivity_at_633_nm": {"ε1": 8.2, "ε2": 6.3}, "interband_ε2": {"0.5 eV": 12, "0.75 eV": 12, "1 eV": 8.4, "1.25 eV": 6.5, "1.5 eV": 5.9, "2 eV": 6.1, "3 eV": 14, "5 eV": 4.8}, "colour_CIELAB": {"L*": 64, "a*": 2, "b*": -7, "C*": 7}, "sunlight_absorbed_by_an_opaque_piece_percent": 66, "daylight_through_a_10_nm_film_percent": 50, "width_of_hyperbolic_range_eV": 0.0, "absorption_of_a_small_sphere_in_water_um2_per_um3": {"400 to 700 nm": 8.3, "700 to 1350 nm": 4.0}, "mean_interband_ε2_from_800_to_2500_nm": 8.7}, "structure": {"cell": {"a": 3.886, "b": 11.998, "c": 7.273}, "sites": [["Ac", "4c", 0, 0.274, 0.25], ["Ti", "4a", 0, 0, 0], ["As", "4c", 0, 0.5437, 0.25], ["O", "8f", 0, 0.1544, 0.5483]], "relaxed_in": "r²SCAN", "starting_structure": "a calculated one from the Alexandria database"}, "ground_state": {"method": "r²SCAN", "program": "dft", "energy_above_hull_meV_per_atom": 0, "magnetic_order": "none"}, "notes_on_the_results": {"notes": ["In this method it is a semimetal, whose few free carriers depend on how the Fermi level is smeared. Their plasma energy comes out about 0.6 eV (0.6 along a, 0.1 along b and 0.9 along c), which is too rough to count as a value, and the plasmon gets none either.", "Up to 8 eV, the mean ε₂ of the transitions between bands has local peaks of 14 at 3.0 eV and 6.9 at 5.8 eV. It is already over 1 at 0.3 eV, the lowest energy that is looked at, so no onset is given.", "At 633 nm, depending on the polarisation, it reflects 35% along a, 26% along b and 35% along c, a contrast of 9 points.", "Between 0.5 and 5 eV, a small sphere of it in water absorbs with its most prominent peak at 4.21 eV, where its cross-section for each volume is 56 μm² per μm³ and ε is −1.9 + 4.4i for the polarisation that absorbs most. The sphere's plasmon needs ε₁ near −3.5 and a small ε₂.", "From 3.09 eV to 4.77 eV, ε₁ is negative for one polarisation and positive for another, and that is the widest of several such stretches. But to count as hyperbolic it has to be larger in size than ε₂ in both, and no such range is 0.05 eV wide. Within that stretch it comes nearest at 4.12 eV, where ε is −2.5 + 5.2i along a, 8.5 + 3.4i along b and −1.1 + 5.8i along c.", "The remaining notes are on the crystal's structure and ground state.", "The ground state's bands, in r²SCAN, touch or overlap only slightly, and that functional can close a real gap."]}, "run_times": {"this_property": ["r²SCAN single point with independent-particle optics (10 atoms, 400 k-points, 85 empty bands, k·p interpolation between the k-points): 29 min on 16 vCPUs (Intel Xeon)."]}}